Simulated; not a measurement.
{"formula": "YBi2NiO6", "space_group": "R3", "property": "electric field gradients and quadrupole couplings", "method": {"name": "r²SCAN+U (U = 2.4 eV on Ni)", "program": "our DFT code", "known_error": "In our tests on 74 crystals, none a known magnet or with a U, 83 quadrupole couplings lay typically 10% from the measured ones, but small ones can be far off, and in four salts with nearly degenerate d orbitals Fe's Mössbauer splittings were mostly 1.6 to 3 times too large."}, "notes": ["The gradients are for atoms at rest. Vzz is the tensor's principal value of largest size. A coupling is the size of eQVzz/h, for the isotope's tabulated quadrupole moment Q (Stone, IAEA, INDC(NDS)-0833, 2021, and for Bi arXiv:2503.19488). A site's number counts its element's sites in the structure's order. The gradients are calculated with harder PAW data than usual, which can change the gradients at elements other than Bi by about a tenth.", "Spin–orbit coupling is left out, which can move the gradients at and beside Bi. In our tests it moved some heavy elements' by next to nothing, and Bi's in Bi₂Se₃ by over half.", "The gradient at Ni is less sure than the known error says. In our repeats of gradients over 0.3 × 10²¹ V/m² that passed our other checks, our DFT code's and VASP's sizes differed by over a quarter at 17 of 48 sites of Ni and 12 of 44 of Ir, against 4% of all others.", "The gradients are those of the magnetic state, whose order, uneven filling of the orbitals or slight distortion can give a site a gradient or an asymmetry that the structure's symmetry forbids. Where it makes a site's atoms differ, the largest is given. An NQR line leaves out the hyperfine field of that order, which would split it.", "The remaining notes are on the crystal's structure and ground state.", "In our tests on oxides of divalent Mn or Ni, the gap in r²SCAN with a U was mostly too narrow, by up to 1.8 eV.", "r²SCAN+U can choose the wrong magnetic order, or give one to a crystal that really has none."], "caution": "Some of these results are doubtful; see the notes after them.", "values": {"sites": {"Y": {"Vzz_1e21_V_per_m2": 4.89, "asymmetry": 0.0}, "Bi1": {"Vzz_1e21_V_per_m2": -7.98, "asymmetry": 0.0, "Vzz_axis": "along c", "isotope": "209Bi", "quadrupole_coupling_size_MHz": 81.4, "highest_NQR_line_MHz": 13.6}, "Bi2": {"Vzz_1e21_V_per_m2": 3.23, "asymmetry": 0.0, "Vzz_axis": "along c", "isotope": "209Bi", "quadrupole_coupling_size_MHz": 32.9, "highest_NQR_line_MHz": 5.49}, "Ni": {"Vzz_1e21_V_per_m2": 0.2, "asymmetry": 0.0, "isotope": "61Ni", "quadrupole_coupling_size_MHz": 0.794, "highest_NQR_line_MHz": 0.397}, "O1": {"Vzz_1e21_V_per_m2": 6.39, "asymmetry": 0.47, "isotope": "17O", "quadrupole_coupling_size_MHz": 3.95, "highest_NQR_line_MHz": 1.14}, "O2": {"Vzz_1e21_V_per_m2": 5.08, "asymmetry": 0.81, "isotope": "17O", "quadrupole_coupling_size_MHz": 3.14, "highest_NQR_line_MHz": 0.857}}}, "structure": {"cell": {"a": 5.719, "c": 14.776}, "sites": [["Y", "3a", 0, 0, 0], ["Bi", "3a", 0, 0, 0.2144], ["Bi", "3a", 0, 0, 0.7256], ["Ni", "3a", 0, 0, 0.5113], ["O", "9b", 0.0155, 0.726, 0.6058], ["O", "9b", 0.0207, 0.4038, 0.778]], "relaxed_in": "r²SCAN+U (U = 2.4 eV on Ni)", "starting_structure": "a calculated one from the Alexandria database"}, "ground_state": {"method": "r²SCAN+U", "program": "our DFT code", "energy_above_hull_meV_per_atom": 143, "magnetic_order": "antiferromagnetic", "kind_of_order_is_decided_in_this_method": false}, "notes_on_the_results": {"notes": ["By Löwdin's projections, Bi1's p orbital along the axis of Vzz holds 0.57 electrons, and the two across it 0.56 each on average; Bi2's p orbital along the axis of Vzz holds 0.55 electrons, and the two across it 0.54 each on average. These counts move charge from anions to cations, so they compare only between sites with like neighbours, and to about 0.03 electron. In our tests an imbalance of under 0.2 electron followed the gradient poorly.", "Where the asymmetry is near 1, Vzz's sign and axis say little.", "The remaining notes are on the crystal's structure and ground state.", "The magnetic order is undecided, since the lowest states are too close to rank with confidence.", "The gap depends on the order: in r²SCAN+U and on the same k-points, another state, with a net moment of 3.0 μB per formula unit, has a gap that is 0.06 eV narrower.", "The electrons with a U may settle in several states, and this is the lowest that a search found in this cell."]}, "run_times": {"this_property": ["Our DFT code, r²SCAN+U single point with electric field gradients (20 atoms, 196 k-points, spin-polarised, 800 eV cutoff): 2.2 min on 16 vCPUs (AMD EPYC).", "Our DFT code, r²SCAN+U single point (20 atoms, 196 k-points, spin-polarised): 36 s on 16 vCPUs (AMD EPYC).", "Together these used 46 vCPU-minutes."]}}